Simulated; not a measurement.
{"formula": "Ba2CrF6", "space_group": "P2_1/c", "property": "magnetic ground state among collinear orders", "method": {"name": "r²SCAN+U (U = 1 eV on Cr)", "program": "dft", "known_error": "On oxides and halides with a U in our tests, it told rightly whether a magnet has a net moment or is an antiferromagnet in 158 of 184, missed measured ordered moments by 0.3 μB on average, and gave an order to 10 of 11 that really have none. Its competing phases and elements may have used any of our builds. Put on one zero, their energies agreed within 0.13 meV per atom in nine of ten, but about one magnetic run in fifty ended in another state."}, "notes": ["The moments are spins alone, and a site's is that within a sphere whose radius is about 0.4 of its atom's shortest bond.", "In our tests on five chlorides and bromides, the gap in r²SCAN with a U was up to 1.5 eV too narrow. We have tested no fluoride, whose gap may be several eV too narrow."], "caution": "Some of these results are doubtful; see the notes after them.", "structure": {"cell": {"a": 5.332, "b": 7.356, "c": 9.362, "beta": 120.93}, "sites": [["Ba", "4e", 0.2878, 0.1127, 0.7284], ["Cr", "2a", 0, 0, 0], ["F", "4e", 0.1493, 0.0306, 0.239], ["F", "4e", 0.2033, 0.6952, 0.0675], ["F", "4e", 0.352, 0.133, 0.0378]], "relaxed_in": "r²SCAN+U (U = 1 eV on Cr)", "starting_structure": "a calculated one from the Alexandria database"}, "values": {"magnetic_order": "antiferromagnetic", "kind_of_order_is_decided_in_this_method": false, "net_moment_μB_per_formula_unit": 0.0, "site_moments_μB": {"Cr": [3.06, -3.06]}, "list_of_orders": [{"order": "the ground state's order (spins opposed in all of the Cr–Cr pairs at 5.33 Å, none at 5.95 Å and none at 7.36 Å)", "energy_meV_per_magnetic_atom": -0.3}, {"order": "spins opposed in all of the Cr–Cr pairs at 5.33 Å, half at 5.95 Å and none at 7.36 Å", "energy_meV_per_magnetic_atom": -0.2}, {"order": "spins opposed in all of the Cr–Cr pairs at 5.33 Å, half at 5.95 Å and all at 7.36 Å", "energy_meV_per_magnetic_atom": -0.2}, {"order": "spins opposed in all of the Cr–Cr pairs at 5.33 Å, all at 5.95 Å and none at 7.36 Å", "energy_meV_per_magnetic_atom": -0.2}, {"order": "parallel spins", "energy_meV_per_magnetic_atom": 0}]}, "ground_state": {"method": "r²SCAN+U", "program": "dft", "energy_above_hull_meV_per_atom": 83}, "notes_on_the_results": {"notes": ["By their coarse meshes of k-points, the list's energies can be several meV off.", "The lowest orders that were compared lie within 1 meV per magnetic atom of each other, so in this method the crystal would order only below about 10 K, if at all, unless other pairs of spins couple more strongly.", "Another structure of this formula, one from the Materials Project in space group Cmce, lies 49 meV per atom below the crystal.", "The lowest calculated mixture of competing phases rests on the fitted energy of Cr, with which that metal's compounds are usually off by 0.1 eV for each of its atoms, and seldom by over 0.3. Alloys and other metal-rich compounds of Cr are left out in r²SCAN+U, and one of them might lower the mixture.", "The magnetic order is undecided, since the lowest states are too close to rank with confidence. One of them has a net moment of 4.0 μB per formula unit, and the values are for another. Spins are opposed in all of the Cr–Cr pairs at 5.33 Å and in none at 5.95 Å. The spins form alternating (100) layers, 4.6 Å apart.", "This is the lowest state found from eight collinear starts. The list's distances and energies, per Cr, are from rougher runs with fewer k-points, on the structure relaxed from parallel spins. With the full k-points, and relaxed only where that promised a gain, this state lies 0.3 meV per Cr below parallel spins. Relaxing this order promised next to no gain, so its structure is the one to which the parallel start relaxed. The gap depends on the order: in r²SCAN+U and on the same k-points, another state, with a net moment of 4.0 μB per formula unit, has a gap that is 0.06 eV narrower. The list leaves out further states, from −0.1 up.", "The electrons with a U may settle in several states, and this is the lowest that a search found in this cell."]}}